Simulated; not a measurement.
{"formula": "CoVSe4", "space_group": "Cm", "property": "orbital make-up of the electronic states", "method": {"name": "r²SCAN+rVV10, with Löwdin's projections of the states", "program": "our DFT code", "known_error": "In our tests on 61 crystals, our DFT code and VASP agreed within 0.05 eV on a centre and 1 point on a share nine times in ten, but another choice of orbitals often changes a share by 10 to 60% of itself, and typically moves a centre by 0.1 eV, or by 0.3 for an early metal's d and 0.7 for a metal's p."}, "notes": ["Our DFT code projects the states on free atoms' orbitals, made orthogonal by Löwdin's method, and our own script averages over energy, so counts and shares are approximate.", "A shell's centre is the mean energy of the middle 80% of its filled states, over all its element's atoms, and its marks are the means around their 10% and 90% points. Its count includes its share of the bonds, so a formally empty shell has one too.", "Energies are from the Fermi level, and states are counted down to −12 eV, or −17 for V 3d and Se 4p. A shell may have gaps between its marks, so its centre is a mean and needn't be a level. Weight in a distant band can pull a mark far out, and the centre too.", "Densities of states are of both spins, and are converged to about 5%, except beside narrow peaks and in dips. Those at the Fermi level are averaged over about 0.1 eV, so beside a steep edge they take in its tail.", "The rest of the states lies in shells that aren't named, such as most elements' outer s, or in no orbital, as between the atoms. Most metals' empty p shells aren't projected on, so their neighbours' counts and shares take in part of that weight.", "These states are calculated without spin–orbit coupling, which would split Se 4p."], "values": {"filled_shells": {"Co 3d": {"electrons_per_atom": 7.7, "centre_eV": -2.25, "lower_mark_eV": -4.2, "upper_mark_eV": -1.1}, "V 3d": {"electrons_per_atom": 3.8, "centre_eV": -2.68, "lower_mark_eV": -6.4, "upper_mark_eV": -0.8}, "Se 4p": {"electrons_per_atom": 4.3, "centre_eV": -3.59, "lower_mark_eV": -5.8, "upper_mark_eV": -1.2}}, "states_at_the_fermi_level_per_eV_per_atom": 0.14, "mean_states_per_eV_per_atom_in_ranges_from_the_fermi_level": {"−1.5 to 0 eV": 0.66, "−0.3 to 0 eV": 0.15, "0 to 0.3 eV": 0.34, "0 to 1.5 eV": 0.89}, "shares_at_the_fermi_level_percent": {"V 3d": 47, "Se 4p": 42, "Co 3d": 7, "the rest": 4}, "states_at_the_fermi_level_per_eV_per_atom_of_its_element": {"Co 3d": 0.063, "V 3d": 0.4, "Se 4p": 0.089}}, "structure": {"cell": {"a": 12.824, "b": 3.383, "c": 5.762, "beta": 112.27}, "sites": [["Co", "2a", 0, 0, 0], ["V", "2a", 0.4926, 0, 0.5835], ["Se", "2a", 0.1015, 0, 0.4436], ["Se", "2a", 0.3958, 0, 0.1014], ["Se", "2a", 0.6316, 0, 0.9804], ["Se", "2a", 0.8581, 0, 0.5891]], "relaxed_in": "r²SCAN+rVV10", "starting_structure": "a calculated one from the Alexandria database"}, "ground_state": {"method": "r²SCAN+rVV10", "program": "our DFT code", "energy_above_hull_meV_per_atom": 31, "magnetic_order": "none"}, "notes_on_the_results": {"notes": ["Within 1.5 eV of the Fermi level the density of states, per eV and atom and averaged over about 0.1 eV, is highest (1.59) at −1.45 eV. It stays above half of that from −1.78 to −1.02 eV, which reaches beyond those 1.5 eV. Within 1.5 eV of the Fermi level it is lowest (0.13) at −0.05 eV.", "The remaining notes are on the crystal's structure and ground state.", "The crystal's relaxation began in space group P1 with 6 atoms in the primitive cell, and ended within 0.03 Å of the higher symmetry of space group Cm."]}, "run_times": {"this_property": ["Our DFT code, r²SCAN+rVV10 single point with density of states (6 atoms, 462 k-points, 2,860-point k-mesh for the density of states): 78 s on 16 vCPUs (AMD EPYC)."]}}